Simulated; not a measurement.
{"formula": "Ti4AlGe6Si", "space_group": "I-4m2", "property": "optical response and colour of a metal", "method": {"name": "r²SCAN", "program": "dft", "known_error": "In our tests on 21 metals, its reflectance near 633 nm missed the measured one by 4 percentage points in the median, but by 19 to 28 in copper, TiN and AuAl₂, and in an earlier test by 38 in VN."}, "notes": ["The spectrum is that of independent particles, without local fields or spin–orbit coupling. The free electrons' damping isn't calculated, but taken as 0.1 eV. The transitions between bands are smeared by 0.1 eV, and their lifetimes, which would smooth peaks and dips, are left out.", "A reflectance is a flat surface's at normal incidence, and the colour is that of its mirror reflection in daylight. They and ε are means over polarisations. The film is free-standing and has that mean ε, and the sunlight is AM1.5G. The sphere is far smaller than the wavelength, and a value for a range is a mean over photon energy.", "The lowest plasmon is taken as the first energy at which ε₁ rises through zero with an ε₂ under 2, or under 5 if that zero is sharp. The strongest peak of energy loss can lie far higher. Over 8 eV ε₁ often grazes zero, so the plasmon can be many eV wide, and another zero could have counted. Its energy hasn't been tested against measurement."], "structure": {"cell": {"a": 3.649, "c": 28.274}, "sites": [["Ti", "4e", 0, 0, 0.1785], ["Ti", "4f", 0, 0.5, 0.0751], ["Al", "2a", 0, 0, 0], ["Ge", "2b", 0, 0, 0.5], ["Ge", "2c", 0, 0.5, 0.25], ["Ge", "4e", 0, 0, 0.3446], ["Ge", "4f", 0, 0.5, 0.591], ["Si", "2d", 0, 0.5, 0.75]], "relaxed_in": "r²SCAN", "starting_structure": "a calculated one, made by putting other elements into a structure from the Materials Project or the Crystallography Open Database and relaxing it with the learned potential PET-OMat"}, "values": {"unscreened_plasma_energy_of_free_electrons_eV": 2.29, "least_unscreened_plasma_energy_over_polarisations_eV": 1.35, "polarisation_of_plasmon_and_onset": "across c", "lowest_plasmon_eV": 18.27, "interband_onset_eV": null, "reflectance_percent": {"450 nm": 53, "550 nm": 53, "633 nm": 53, "650 nm": 53}, "permittivity_at_633_nm": {"ε1": 11, "ε2": 26}, "interband_ε2": {"0.5 eV": 34, "0.75 eV": 41, "1 eV": 39, "1.25 eV": 29, "1.5 eV": 28, "2 eV": 26, "3 eV": 21, "5 eV": 16}, "colour_CIELAB": {"L*": 78, "a*": -1, "b*": 0, "C*": 1}, "sunlight_absorbed_by_an_opaque_piece_percent": 45, "daylight_through_a_10_nm_film_percent": 17, "width_of_hyperbolic_range_eV": 0.0, "absorption_of_a_small_sphere_in_water_um2_per_um3": {"400 to 700 nm": 9.2, "700 to 1350 nm": 3.6}, "mean_interband_ε2_from_800_to_2500_nm": 34}, "ground_state": {"method": "r²SCAN", "program": "dft", "energy_above_hull_meV_per_atom": 19, "magnetic_order": "none"}, "notes_on_the_results": {"notes": ["The free electrons' plasma energy is 2.29 eV (2.6 across c and 1.3 along c). The plasmon is given for light polarised across c, where the crystal conducts best. That polarisation's ε₁ first rises through zero at 0.42 eV, but with an ε₂ of 49 that is too damped to count as a plasmon. The lowest zero that is sharp, or has little loss, is the plasmon at 18.27 eV.", "Up to 8 eV, the mean ε₂ of the transitions between bands has a local peak of 42 at 0.8 eV. For light polarised across c, the ε₂ of the transitions between bands is already over 1 at 0.3 eV, the lowest energy that is looked at, so no onset is given. A clear window, in which it stays under 1 just above the plasmon, is looked for only where the plasmon lies under 5 eV.", "At 633 nm, depending on the polarisation, it reflects 50% across c and 59% along c, a contrast of 9 points.", "The absorption of a small sphere of it in water has no strong, clear peak between 0.5 and 5 eV, but rises to 33 μm² per μm³ by 5 eV. The sphere's plasmon needs ε₁ near −3.5 and a small ε₂.", "From 3.89 eV to 4.49 eV, ε₁ is negative for one polarisation and positive for another, and that is the widest of several such stretches. But to count as hyperbolic it has to be larger in size than ε₂ in both, and no such range is 0.05 eV wide. Within that stretch it comes nearest at 4.29 eV, where ε is −2.8 + 19i across c and 3.1 + 20i along c."]}, "run_times": {"this_property": ["r²SCAN single point with independent-particle optics (12 atoms, 324 k-points, 162-point k-mesh for the optics, 147 bands, k·p interpolation between the k-points): 81 s on 4 vCPUs (AMD EPYC)."]}}